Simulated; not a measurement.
{"formula": "SnS", "space_group": "Pnma", "property": "a calculation that gave no result", "of": {"calculation": "a search for hops corrected by DFT", "settings": {"ion": "Sn", "by": "vacancy", "directions": 3}}, "method": {"name": "a search for hops corrected by DFT, for the crystal as relaxed in r²SCAN+rVV10", "program": "UPET 0.3.1, and the DFT code"}, "caution": "The crystal's structure or ground state is in some doubt; see the notes after the results.", "structure": {"cell": {"a": 11.176, "b": 3.956, "c": 4.444}, "sites": [["Sn", "4c", 0.1186, 0.25, 0.1289], ["S", "4c", 0.3501, 0.25, 0.0154]], "relaxed_in": "r²SCAN+rVV10", "starting_structure": "a measured one from the Crystallography Open Database"}, "ground_state": {"method": "r²SCAN+rVV10", "program": "dft", "energy_above_hull_meV_per_atom": 0, "magnetic_order": "none"}, "notes_on_the_results": {"notes": ["No barrier is given for Sn by vacancies in all three directions, since DFT didn't settle the saddle in 10 steps from the learned potential's structure. The search ran in the learned potential PET-MAD, in a supercell of 64 atoms that repeats every 11.9 Å, with the crystal's lattice held. The vacancy is made by removing Sn²⁺, against a uniform background charge. Energies are counted from the vacancy's lowest form, and the potential's values, in the same supercell, are in brackets. Those come from structures that the potential relaxed and DFT didn't. The hops calculated in r²SCAN+rVV10 are one of 3.50 Å along ⟨121⟩, with its saddle at 1.05 eV (1.08); one of 4.18 Å along ⟨122⟩, at 2.48 eV (1.15). DFT's steps broke off before they had settled the saddle at 2.48 eV, so that energy is only the last step's, and is no result. The potential's own energies, on structures that it relaxed and DFT didn't, give 1.15 eV in this supercell. Taken as they stand, DFT's give a path in all three directions at 2.48 eV. That figure comes from a run that broke down, so it is no result. In the supercell the potential has 1.00 eV for the saddle that limits its own easiest path, and on the same structures, with no atom moved, a second potential, PET-OMat, has 0.85 eV.", "The remaining notes are on the crystal's structure and ground state.", "At its size, the gap in r²SCAN+rVV10 is typically 20 to 40% too narrow, by our tests, and can be under half the real one."]}, "run_times": {"this_calculation": ["The learned potential PET-MAD, relaxations and nudged elastic bands for a vacancy's hops (63 atoms, at least 4 paths, minima and saddles relaxed again with 319 atoms): 7.4 min on 16 vCPUs (Intel Xeon).", "The learned potential PET-MAD, finite-difference Hessian to precondition DFT's steps, 3 runs (63 atoms): 40 to 41 s each on 4 vCPUs (AMD EPYC), summing to 2.0 min.", "r²SCAN+rVV10 single point, 15 runs (63 atoms, 1 k-point, charged cell): 25 to 38 s each on 4 vCPUs (AMD EPYC), summing to 7.7 min.", "Together these used 2.6 vCPU-hours."]}}